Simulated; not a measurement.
{"formula": "Ba2InTiO6", "space_group": "Fm-3m", "property": "magnetocrystalline anisotropy and orbital moments", "method": {"name": "r²SCAN with spin–orbit coupling, by second variation with a local stand-in for r²SCAN's exchange–correlation kernel in the spins' response", "program": "dft", "known_error": "On 20 ferromagnetic metals in our tests, given their measured structures and orders, it had the measured easy direction for 15 and the anisotropy constant within a factor of two for 10, but another order can reverse its sign."}, "notes": ["These values belong to the calculated collinear order, which may well not be the real one, and another order would have others.", "The finest k-mesh has 343 points, with 86 empty bands and a smearing of 0.1 eV.", "By its cubic symmetry the crystal has no anisotropy of second order.", "The remaining notes are on the crystal's structure and ground state.", "r²SCAN can give a metal moments that are too large, or that the real one lacks, and can choose the wrong order."], "caution": "The crystal's structure or ground state is in some doubt; see the notes after the results.", "structure": {"cell": {"a": 8.236}, "sites": [["Ba", "8c", 0.25, 0.25, 0.25], ["In", "4a", 0, 0, 0], ["Ti", "4b", 0.5, 0.5, 0.5], ["O", "24e", 0.2617, 0, 0]], "relaxed_in": "r²SCAN", "starting_structure": "a calculated one from the Alexandria database"}, "values": {"anisotropy_constant_MJ_per_m3": null}, "ground_state": {"method": "r²SCAN", "program": "dft", "energy_above_hull_meV_per_atom": 48, "magnetic_order": "ferromagnetic"}, "notes_on_the_results": {"notes": ["None of the figures below is given as a value, since it is an oxide or a halide that comes out as a metal, which is often false and then spoils the anisotropy.", "Spin–orbit coupling is added to the collinear state by second variation. In r²SCAN the spin moments within atomic spheres are Ti −0.04, O 0.17 μB. The net spin moment gives μ₀M = 0.08 T.", "Orbital moments within atomic spheres, in second variation, with the spins along a, and positive where parallel to the atom's spin: O 0.004 μB.", "The remaining notes are on the crystal's structure and ground state.", "The crystal's carriers and moments are those of holes in its anions' p bands. A functional without exact exchange spreads such holes too far, and so can a hybrid on the same symmetric structure. A real crystal would probably trap them, on single anions or in bonds between two, and not be a magnetic metal."]}, "run_times": {"this_property": ["r²SCAN single point with force-theorem magnetic anisotropy (10 atoms, 7×7×7 k-mesh, spin-polarised): 29 s on 4 vCPUs (AMD EPYC)."]}}